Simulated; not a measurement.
{"film": "amorphous In–Ga–Zn oxide (In:Ga:Zn = 4:2:3)", "defect": "one Cl in place of an O", "series": "Cl atoms in place of O in amorphous In–Ga–Zn oxide (In:Ga:Zn = 4:2:3), from site to site", "method": "Plane-wave PAW DFT in our DFT code, at the one k-point (¼, ¼, ¼) and at the film's own fixed lattice. r²SCAN found the structures, with the middle of a smooth cutoff at 330 eV in the searches and then at 540 eV. HSE06, DD-PBE0 and HISS are single points at those structures, at 510 eV. DD-PBE0 has 1/ε∞ = 0.267 of exact exchange, by the film's calculated ε∞, and HISS is a double range-separated hybrid. An even number of electrons was relaxed without spin, and then tested for a lower magnetic state in r²SCAN, but not in the hybrids. \"HSE06, relaxed\" is no single point, but has each structure converged again in HSE06. At each charge DFT relaxed starting structures about the site. Where a first round of those gave a form of the wanted sort, with an even number of electrons, a learned potential proposed more. The lowest form of that sort was taken, which needn't be the lowest in the cell. Where hops were searched, it then settled, step by step, into any lower minimum that it reaches with its charge kept, either over less than 0.2 eV or, if that minimum is no hop away, by a way no higher than its lowest hop. The film wasn't annealed about it. At +1 it's the ion Cl⁻ at the chosen O's site, or within 2.5 Å of it. At −1, r²SCAN searched for a form that traps two further electrons on metals, of which one lies within 4.2 Å of that site or of the ion. Where there is none, or the level (+1/−1) lies over the conduction edge, it's a shallow donor as far as this search shows, and any such trap is at most metastable. Its starts had the ion at or beside its site, so that form and level are for an ion that has had no time to diffuse away. Parting into a neutral vacancy and a distant ion is often lower, and is estimated apart, where both were calculated. That adds the vacancy's formation energy to that of the added ion that is its cell's lowest in r²SCAN, with no interaction or barrier. Charge 0 wasn't searched, since all three traps of one electron that we tested gave it to the band in a larger cell. A formation energy has the Fermi level at the same method's conduction edge, counts Cl from ½Cl₂ and O from ½O₂ at rest, and has Kumagai and Oba's correction for a charge's images. A level (q/q′) is the Fermi level at which those charges' lowest forms tie. Unless they say otherwise, levels are counted from the same method's conduction edge in the perfect cell, with its atoms at rest, so a positive one is in the band. The valence edge is that cell's highest filled level, and a level under it means that the holes would rather be in the band. Two charges' forms may lie at different places, and what is calculated from both then includes the energy of that move. The edges are from a 2×2×2 mesh through Γ. Electrons that spread over more than a quarter of the atoms are the band's, and give no value. Atoms' charges and spins, lengths and harmonic wavenumbers are r²SCAN's, the last with all but the defect's own atoms held. A free energy adds the ideal gases, those atoms' modes and an O₂'s spin states, less the chosen O's three modes for each O of the film that those atoms include or replace, and no other change in the film's vibrations or edges. To see whether the glass itself had relaxed, each of r²SCAN's forms was undone and relaxed, which can miss a gain. A form one hop away wasn't, and may include one. It's the end of a hop that was recorded, and others may end lower. In, Ga and Zn count as bonded to O, F or N within 2.65, 2.35 and 2.5 Å, and to Cl within 0.35 more. Two anions are bonded within 2.1 Å, or 2.3 with Cl. A metal's count of O leaves out an added O₂. Its bond to O is broken or made if it passes that length by 0.15 Å on both sides. Coordinates are in Å from the middle of the defect's anions, or from the O that has most of a lone hole, as are a form's distances to the chosen site and to other forms. The film's change leaves out any atom that is added or taken out, with its bonds.", "film's_making": "The film is modelled by 6 cubic, periodic and stoichiometric cells of 168 atoms, with no surface and no hydrogen of their own. A learned potential cooled each from a melt, at 10 K/ps from 1,900 to 700 K, at no pressure. 2 more of this film's cells were dropped for beginning to crystallise. r²SCAN relaxed the cells to zero pressure, though a cube keeps a shear stress of about 1 GPa, and aged them: it put a vacancy (neutral, and +2) or a proton at each O, or a hydride beside each metal atom, relaxed, undid that and relaxed again, and kept any form that was over 0.04 eV lower with no O–O or metal–metal bond. A wider search can still find lower ones. A sputtered or ALD film isn't made so, and its structure may differ.", "known_errors": "At 30 sites of ten such defects in three compositions, r²SCAN's search was repeated with up to twice the starts and other random shakes. Of their 55 forms, 51 kept their energy within 0.05 eV. The other four differed by 0.3 to 0.5 eV (20 to 35% of r²SCAN's mean gap), two each way, so a search can miss a lower form. The two that fell were among the five traps beside F or Cl, so the level (+1/−1) may well be too high, there by 0.15 eV. In cells four times as large, relaxed again in r²SCAN at the lower cutoff and with no new search, 55 formation energies moved by 0.13 eV, and 39 levels by 0.12 (root mean squares; both about 9% of that gap). Those of charged added O, of two holes and of two trapped electrons moved by up to 0.5. At the same structures, 16 r²SCAN levels differed in VASP by 0.04 eV, and 47 formation energies by 0.08 (root mean squares; 3 and 6% of that gap). At 15 sites this defect's formation energy at +1 was higher there, by 0.13 eV (9%) on average, for a reason that we haven't traced. From each method's conduction edge, 27 two-electron levels of added O, and of N, F or Cl in an O's place, lay on average 0.60 eV higher in r²SCAN than in the RPA with G₀W₀'s edge, and 0.42 higher in HSE06 (20 and 14% of G₀W₀'s gap). DD-PBE0's and HISS's differed from the RPA's by 2 and 4% of it (root mean squares).", "lab_check": "No energy or level of this defect in an amorphous film was compared with a measurement, so those and their trends with composition are unchecked. In crystals, the enthalpies of making ZnCl₂, GaCl₃ and InCl₃ from their metals' oxides and Cl₂, with O₂ given off, were compared with measured ones, at 298 K and with r²SCAN's harmonic modes. HSE06's were 0.06 eV off for each Cl (a root mean square; 25% of these small enthalpies), within our bar of 0.2 eV, r²SCAN's 28%, DD-PBE0's 24% and HISS's 9%. HSE06's changes between metals were off by 12% of the measured changes, within our bar of 50%. None has dispersion, which would lower these open crystals, so errors may cancel there. HSE06's gap of amorphous InGaZnO₄ is 21% under measured ones, and DD-PBE0's and HISS's are 8 to 9% over.", "cell": {"atoms": "In32 Ga16 Zn24 O96", "side_Å": 12.83, "film's_density_g/cm³": 6.04}, "site": "cell 1, site 121 (In2Ga2), an O that was chosen at random, apart from its cell's others", "that_O_in_the_perfect_film": {"its_metals_(and_how_many_O_each_has)": "Ga at 1.89 Å (4 O), Ga at 1.92 Å (5 O), In at 2.29 Å (5 O), In at 2.30 Å (6 O)", "Bader_charge_e": -1.32, "electron's_potential_energy_over_the_mean_at_O_eV": -0.45, "atoms_within_3.5_Å_of_it_xyz": "O 0.00 0.00 0.00; Ga -1.42 0.85 -0.91; Ga 1.60 1.05 0.07; In 0.07 -1.48 1.75; In 0.10 -1.63 -1.62; O 1.80 -0.23 1.77; O -0.73 0.21 -2.49; O -1.67 -0.47 2.34; O 1.25 2.25 -1.43; O -0.09 -2.97 0.27; O -1.61 2.62 -0.44; O -3.07 0.03 -0.62; O 2.07 -2.25 -1.10; O 3.23 0.43 -0.68; O 1.89 2.40 1.36"}, "cell's_gap_eV": {"r²SCAN": 1.17, "HSE06": 2.24, "DD-PBE0": 3.1, "HISS": 3.19, "HSE06, relaxed": 2.29}, "calculated_static_permittivity_in_the_correction": 13.1, "charges": [{"charge": "+1", "starting_structures": "26", "it_is": "a chloride ion", "its_anions": [{"atom": "Cl", "its_metals_(and_how_many_O_each_has)": "Ga at 2.40 Å (4 O), Ga at 2.58 Å (4 O), In at 2.65 Å (5 O), In at 2.95 Å (5 O)", "Bader_charge_e": -0.67}], "from_the_chosen_site_Å": 0.81, "film's_change": {"furthest_move": "Ga by 0.87 Å", "move_over_0.5_Å": "1 Ga, 1 Zn and 2 O", "bonds_broken": "2 Zn–O", "bonds_made": "1 In–O, 1 Ga–O and 1 Zn–O"}, "atoms_within_3.5_Å_xyz": "Cl 0.00 0.00 0.00; Ga 2.31 0.61 -0.25; Ga -1.60 0.60 -1.93; In 0.48 -2.01 1.66; O 2.29 -0.74 1.20; O -1.32 2.24 -1.09; O -0.27 -0.33 -2.81; Zn -0.47 2.65 0.96; O -1.45 -1.24 2.12; In 0.36 -2.20 -1.92; O -2.82 -0.55 -1.15; O 1.90 1.65 -1.81; O 0.05 1.72 2.61; O 2.46 1.94 1.02; O 0.26 -3.36 -0.02; In -3.05 -1.47 0.83", "its_own_atoms'_wavenumbers_cm⁻¹": [295, 233, 152], "formation_energy_eV": {"r²SCAN": 2.08, "HSE06": 2.34, "DD-PBE0": 2.68, "HISS": 2.73, "HSE06, relaxed": 2.37}, "of_which_the_images'_correction_in_r²SCAN_eV": 0.09, "to_add_for_a_free_energy_eV": {"against": "1 bar of Cl₂ and 0.2 bar of O₂", "100 °C": -0.04}}, {"charge": "−1", "starting_structures": "54, of which 34 shared their charge with a band, or had no bond to hold it", "it_is": "a chloride ion, with two electrons trapped near it", "its_anions": [{"atom": "Cl", "its_metals_(and_how_many_O_each_has)": "In at 2.51 Å (4 O), In at 2.53 Å (4 O)", "Bader_charge_e": -0.64}], "trapped_electrons": {"of_the_highest_filled_level": "Ga with 3 O has 20% (and gains 0.73 e), Ga with 3 O has 13% (and gains 0.47 e)", "closest_of_those_metals": "Ga–Ga at 2.36 Å, against 3.19 in the perfect film"}, "from_the_chosen_site_Å": 1.65, "film's_change": {"furthest_move": "Ga by 1.64 Å", "move_over_0.5_Å": "1 Ga, 8 O, 2 Zn and 2 In", "bonds_broken": "3 In–O, 2 Ga–O and 3 Zn–O", "bonds_made": "6 In–O, 1 Ga–O and 4 Zn–O"}, "atoms_within_3.5_Å_xyz": "Cl 0.00 0.00 0.00; In -2.25 -1.12 0.06; In 1.29 -1.72 1.32; O -2.21 -0.15 -1.83; O -0.27 -1.11 2.64; Ga 1.49 1.58 -1.93; O 0.03 2.66 -1.38; In 1.37 -1.74 -2.16; O 0.99 0.14 -3.02; O 3.01 -0.41 1.02; O 1.20 -3.02 -0.36; O 1.16 2.19 2.20; Ga 3.20 0.83 -0.48; Zn 0.77 3.22 0.56; O -2.90 1.81 0.16; In 0.00 0.81 3.33", "its_own_atoms'_wavenumbers_cm⁻¹": [266, 250, 126], "trapped_electrons'_Kohn–Sham_level_from_the_conduction_edge_eV": {"r²SCAN": -0.39, "HSE06": -1.06, "DD-PBE0": -1.85, "HISS": -1.68, "HSE06, relaxed": -1.11}, "formation_energy_eV": {"r²SCAN": 4.78, "HSE06": 4.58, "DD-PBE0": 4.18, "HISS": 4.17, "HSE06, relaxed": 4.54}, "of_which_the_images'_correction_in_r²SCAN_eV": 0.06, "to_add_for_a_free_energy_eV": {"against": "1 bar of Cl₂ and 0.2 bar of O₂"}}], "between_the_charges'_forms_in_r²SCAN_Å": {"+1 and −1": 1.2}, "levels_from_the_conduction_edge_eV": {"(+1/−1)": {"r²SCAN": 1.35, "HSE06": 1.12, "DD-PBE0": 0.75, "HISS": 0.72, "HSE06, relaxed": 1.09}}, "stablest_of_these_charges_at_the_conduction_edge,_before_any_hop": {"r²SCAN": "+1", "HSE06": "+1", "DD-PBE0": "+1", "HISS": "+1", "HSE06, relaxed": "+1"}, "those_methods_agree_on_it": true, "formation_energy_of_this_site's_bare_vacancy,_before_any_settling_elsewhere,_by_charge_eV": {"+2": {"r²SCAN": 2.95, "HSE06": 3.06, "DD-PBE0": 3.81, "HISS": 4.0, "HSE06, relaxed": 3.11}, "0": {"r²SCAN": 4.1, "HSE06": 3.98, "DD-PBE0": 4.05, "HISS": 4.59, "HSE06, relaxed": 3.97}}, "energy_of_filling_it_from_½Cl₂,_with_electrons_at_the_conduction_edge_eV": {"from charge 0 to +1": {"r²SCAN": -2.02, "HSE06": -1.64, "DD-PBE0": -1.37, "HISS": -1.86, "HSE06, relaxed": -1.6}, "from charge +2 to +1": {"r²SCAN": -0.86, "HSE06": -0.72, "DD-PBE0": -1.13, "HISS": -1.27, "HSE06, relaxed": -0.74}}, "if_it_parts_into_that_vacancy_and_a_distant_ion": {"added_ions_compared_in_this_cell": 1, "formation_energy_of_the_lowest_at_−1_eV": {"r²SCAN": -0.76, "HSE06": -0.62, "DD-PBE0": -1.03, "HISS": -1.18, "HSE06, relaxed": -0.65}, "its_sum_with_the_neutral_vacancy's_eV": {"r²SCAN": 3.34, "HSE06": 3.36, "DD-PBE0": 3.02, "HISS": 3.41, "HSE06, relaxed": 3.32}, "that_sum_over_the_searched_form_at_−1_eV": {"r²SCAN": -1.43, "HSE06": -1.22, "DD-PBE0": -1.16, "HISS": -0.75, "HSE06, relaxed": -1.22}, "level_(+1/−1)_with_that_sum,_from_the_conduction_edge_eV": {"r²SCAN": 0.63, "HSE06": 0.51, "DD-PBE0": 0.17, "HISS": 0.34, "HSE06, relaxed": 0.48}, "note": "The bare vacancy is shallow in r²SCAN, so the band may take its electrons."}, "repeats": [{"method": "Exact exchange with RPA correlation in our DFT code, on r²SCAN's orbitals, with a screening cutoff of 200 eV and at the same k-point and structures. The program warns of so coarse a mesh, but in one InGaZnO₄ cell a 2×2×2 one moved a level and two barriers of vacancies or H by under 0.01 eV (about 1% of a barrier). The gap and the edge are G₀W₀'s, on r²SCAN, with a 2×2×2 mesh and a screening cutoff of 100 eV, and the images' correction is r²SCAN's.", "cell's_gap_eV": 2.52, "level_(+1/−1)_from_the_conduction_edge_eV": 0.8}], "notes": ["At charge −1, in r²SCAN, the highest filled level lies within 0.55 eV of the conduction edge, so in a larger cell the band may take its electrons.", "At charge −1, the film doesn't go back once the defect is undone, but in r²SCAN stays 0.27 eV over where it began.", "In r²SCAN, HSE06, DD-PBE0, HISS and relaxed HSE06 it's a shallow donor here, unless the ion can leave its site behind, and this form at −1 is at most metastable."], "note_on_the_runs": "A run of rough relaxations has up to four, with the time of all and the steps of the longest.", "run_times": ["rough r²SCAN relaxations of a search, in our DFT code, 38 runs (168 atoms): 161 to 2,295 s each on 4 vCPUs (AMD EPYC, Intel Xeon).", "relaxations with a learned potential, and not DFT (168 atoms): 8 s on one shared H100.", "r²SCAN relaxation and single point, in our DFT code, 4 runs (168 atoms): 226 to 607 s each on 8 vCPUs (AMD EPYC, Intel Xeon).", "single points in HSE06, DD-PBE0, HISS, with the search for lower states, in our DFT code, 2 runs (168 atoms): 54 to 80 s each on one H100.", "HSE06 relaxation and single point, in our DFT code, 2 runs (168 atoms): 26 to 29 s each on one H100.", "r²SCAN force constants by finite differences, in our DFT code, 3 runs (168 atoms): 254 to 381 s each on 8 vCPUs (AMD EPYC, Intel Xeon).", "the molecule Cl₂ in each method, with its modes, in our DFT code (2 atoms): 168 s on 8 vCPUs (AMD EPYC).", "the molecule O₂ in each method, in our DFT code (2 atoms): 291 s on 8 vCPUs (AMD EPYC).", "single point with r²SCAN, then GW, in our DFT code (168 atoms): 42 s on one H200.", "single point with r²SCAN, then the RPA, in our DFT code, 2 runs (168 atoms): 92 to 94 s each on one H100.", "rough r²SCAN relaxations of a search, in our DFT code (168 atoms): 52 s on 8 vCPUs (AMD EPYC).", "r²SCAN relaxation and single point, in our DFT code (168 atoms): 16 s on one H200.", "single points in HSE06, DD-PBE0, HISS, with the search for lower states, in our DFT code (168 atoms): 43 s on one H200.", "HSE06 relaxation and single point, in our DFT code (168 atoms): 34 s on one H200.", "single points in r²SCAN, HSE06, DD-PBE0, HISS, with the search for lower states, in our DFT code (168 atoms): 123 s on one H200.", "single points in HSE06, with the search for lower states, in our DFT code (168 atoms): 40 s on one H200."]}